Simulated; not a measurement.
{"formula": "CsBBr3", "space_group": "Pnnm", "property": "refractive index and optical absorption", "method": {"name": "r²SCAN+rVV10 by independent particles, moved to HSE06's gap, without excitons, local fields, phonons or spin–orbit coupling", "program": "dft", "known_error": "In our tests on 54 crystals with direct gaps over 1.2 eV, it missed the refractive index measured below the gap by 3% on average, while Abbe numbers were about a quarter too high, and absorption near the edge was often only half the measured."}, "notes": ["The onsets rest on HSE06's gap, which is too narrow in such halides, and leave out excitons, which lower a real edge and so take back part of that error. In our tests on five, that gap lay from 1.5 eV under the measured edge of absorption to 0.3 above it.", "Coordinates of k are in the reciprocal axes of the conventional cell.", "The remaining notes are on the crystal's structure and ground state.", "The gap of a halide in r²SCAN+rVV10 is typically 25 to 35% too narrow, by our tests."], "structure": {"cell": {"a": 7.752, "b": 10.601, "c": 7.376}, "sites": [["Cs", "4g", 0.0157, 0.2455, 0], ["B", "4g", 0.4091, 0.5448, 0], ["Br", "4g", 0.467, 0.7351, 0], ["Br", "8h", 0.2419, 0.0087, 0.2747]], "relaxed_in": "r²SCAN+rVV10", "starting_structure": "a calculated one from the Alexandria database"}, "values": {"refractive_index_at_long_wavelengths": 1.82, "electronic_permittivity": 3.3, "refractive_index_at_589_nm": 1.85, "refractive_index_at_589_nm_by_polarisation": {"along a": 1.81, "along b": 1.85, "along c": 1.88}, "birefringence_at_long_wavelengths": 0.067, "birefringence_at_589_nm": 0.072, "abbe_number": 37, "onset_of_direct_absorption_at_1_per_μm_eV": 5.42, "onset_above_band_gap_eV": 0.11, "onset_of_direct_absorption_at_10_per_μm_eV": 5.71, "direct_absorption_at_589_nm_per_μm": 0, "efficiency_of_an_ideal_solar_cell_0.5_μm_thick_by_direct_absorption_percent": 0.0}, "ground_state": {"method": "r²SCAN+rVV10", "program": "dft", "energy_above_hull_meV_per_atom": 5, "magnetic_order": "none"}, "notes_on_the_results": {"notes": ["Every transition is moved up by 0.79 eV, which makes the least direct gap 5.41 eV, as in HSE06. The band gap in HSE06 is 5.32 eV, and without phonons nothing is absorbed between the two.", "The transition across r²SCAN+rVV10's least direct gap, at the zone-boundary point k = (0.5, 0.5, 0), is weak: its Kane energy 2|p|²/m is 0.96 eV, as a mean over polarisations (2.1 along a, 0.82 along b and 0.00 along c). Several states lie at each end, and the Kane energy is summed over those at one end. The first transition at that point whose mean Kane energy is 1 eV or more lies 0.54 eV higher.", "Some polarisation reaches 1 per μm at 5.41 eV, and at 5.62 eV all of them do, a spread of 0.21 eV. By axis, it is first reached at 5.41 eV along a, 5.43 eV along b and 5.62 eV along c.", "Up to 12 eV, the mean ε₂, smoothed by 0.1 eV, has peaks of 6.4 at 8.7 eV and 5.5 at 10.0 eV."]}, "run_times": {"this_property": ["HSE06 single point with band energies (20 atoms, 8 k-points, bands at 5 k-points): 38 s on 16 vCPUs (Intel Xeon).", "r²SCAN+rVV10 single point with independent-particle optics (20 atoms, 36 k-points, 18-point k-mesh for the optics, 172 bands, k·p interpolation between the k-points): 98 s on 4 vCPUs (Intel Xeon).", "r²SCAN+rVV10 single point with independent-particle optics (20 atoms, 36 k-points, 1 k-point for the optics, 58 empty bands): 52 s on 4 vCPUs (Intel Xeon).", "Together these used 20 vCPU-minutes."]}}